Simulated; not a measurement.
{"formula": "LaY15O24", "space_group": "C2", "property": "second-order optical susceptibility", "method": {"name": "r²SCAN perturbation theory to third order, for the electrons at low frequency with the ions held", "program": "The DFT code, with our own scripts for the figures over directions", "known_error": "In our tests on 17 crystals with gaps over 1.5 eV in r²SCAN, a main entry was typically 15% from the one measured with infrared light and at worst 3 times it, in NaNO₂, and small entries were far rougher."}, "notes": ["The response has local fields but no excitons, and keeps r²SCAN's own gap, which is about 4.6 eV on its k-mesh, though a mesh can miss the band edges.", "d is half of χ⁽²⁾, in Voigt's notation with x along a, y along b and z normal to both. Symmetry, and Kleinman's at low frequency, gives the entries that aren't listed, and all change sign in the inverted crystal.", "A powder's d is Kurtz and Perry's root mean square over orientations, which ignores phase matching. The largest d is a size, without its sign.", "Miller's ratio is the powder's d over the cube of the mean linear susceptibility.", "The remaining notes are on the crystal's structure and ground state.", "The gap in r²SCAN is typically 20 to 30% too narrow, by our tests."], "values": {"powder_d_pm_per_V": 0.18, "largest_d_with_pump_and_harmonic_polarised_alike_pm_per_V": 0.31, "light_polarised_for_that_d": "at θ = 89° from z and φ = 146° from x", "d_pm_per_V": {"d16": 0.28, "d23": -0.07, "d22": -0.06, "d14": -0.01}, "refractive_indices_for_light_polarised": {"at θ = 57° from z and φ = 0° from x": 1.941, "at θ = 33° from z and φ = 180° from x": 1.943, "along b": 1.943}, "miller_ratio_pm_per_V": 0.008}, "structure": {"cell": {"a": 15.03, "b": 10.663, "c": 10.654, "beta": 134.82}, "sites": [["La", "2a", 0, 0.0006, 0], ["Y", "2a", 0, 0.5058, 0], ["Y", "2b", 0, 0.4396, 0.5], ["Y", "2b", 0, 0.9404, 0.5], ["Y", "4c", 0.0324, 0.7202, 0.2847], ["Y", "4c", 0.0342, 0.2244, 0.7833], ["Y", "4c", 0.2473, 0.2197, 0.745], ["Y", "4c", 0.2476, 0.4712, 0.5282], ["Y", "4c", 0.2491, 0.4733, 0.033], ["Y", "4c", 0.2486, 0.7244, 0.7482], ["O", "4c", 0.1087, 0.0923, 0.7068], ["O", "4c", 0.1094, 0.3534, 0.0115], ["O", "4c", 0.1092, 0.5925, 0.5117], ["O", "4c", 0.1159, 0.8459, 0.2209], ["O", "4c", 0.117, 0.3217, 0.4773], ["O", "4c", 0.1201, 0.6255, 0.981], ["O", "4c", 0.1195, 0.8224, 0.7605], ["O", "4c", 0.1243, 0.1264, 0.2712], ["O", "4c", 0.1506, 0.5792, 0.2806], ["O", "4c", 0.151, 0.8633, 0.5222], ["O", "4c", 0.1537, 0.3634, 0.7831], ["O", "4c", 0.158, 0.0887, 0.0239]], "relaxed_in": "r²SCAN", "starting_structure": "a guess, made by putting other elements into another crystal's structure, and relaxing or resizing it with learned potentials"}, "ground_state": {"method": "r²SCAN", "program": "dft", "energy_above_hull_meV_per_atom": 7, "magnetic_order": "none"}, "run_times": {"this_property": ["r²SCAN DFPT Raman tensors and χ⁽²⁾ with their ground state (40 atoms, 2×2×2 k-mesh, further k-points of its own for the field's response): 6.3 min on 16 vCPUs (Intel Xeon)."]}}